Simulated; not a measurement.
{"formula": "MgNb2O6", "space_group": "Pbcn", "property": "relaxed structure and ground state", "method": {"name": "r²SCAN+D4", "program": "dft", "in_general": "The crystal is relaxed with density functional theory in a plane-wave PAW code, using r²SCAN+D4, with spin. That is r²SCAN, a meta-GGA functional, with the D4 correction for dispersion forces. DFT starts from a learned potential's guess (PET-MAD or PET-OMat) where that lies near the starting structure, and from the starting structure too where the guess goes far. A few collinear magnetic orders are tried wherever a moment survives, and the relaxation keeps the starting symmetry unless such an order lowers it. All this is at 0 K, for perfectly ordered crystals, without zero-point energy, spin–orbit coupling or a Hubbard U. D4 adds an attraction between pairs of atoms, whose strength goes by their elements, their numbers of neighbours and their estimated charges, and a term for triples. For many elements the pairs' strength can change abruptly with the number of neighbours, which put steps of up to 40 meV per atom in the energies of their measured crystals as we scaled the cells. Such steps turned up with Be, Na, Mg, K, Ca, Cr, Mn, Fe, Co, Ni, Rb, Sr, Tc, Ru, Pd, In, Sn, Cs, Ba, Eu, Re, Os, Tl and Pb, though seldom with some of them. Smaller ones, of up to about 7 meV per atom, also turned up with some of the other elements, most often Mo and W."}, "notes": ["The dispersion term of r²SCAN+D4 can change abruptly with an atom's number of neighbours. As we scaled measured crystals' cells, this put steps of up to 29 meV per atom in the energies of some with Mg. We didn't check this crystal or its elements' references for such a step. One could make its cell and energy wrong."], "structure": {"cell": {"a": 14.188, "b": 5.698, "c": 5.017}, "sites": [["Mg", "4c", 0, 0.1655, 0.25], ["Nb", "8d", 0.1596, 0.3155, 0.7488], ["O", "8d", 0.0793, 0.1145, 0.5898], ["O", "8d", 0.0955, 0.3949, 0.0723], ["O", "8d", 0.2443, 0.3758, 0.4212]], "relaxed_in": "r²SCAN+D4", "starting_structure": "a measured one from the Crystallography Open Database", "before_relaxation": {"space_group": "Pbcn", "cell": {"a": 14.188, "b": 5.7, "c": 5.033}, "sites": [["Mg", "4c", 0, 0.1688, 0.25], ["Nb", "8d", 0.1599, 0.3181, 0.7462], ["O", "8d", 0.0796, 0.1163, 0.5923], ["O", "8d", 0.0955, 0.3944, 0.0679], ["O", "8d", 0.244, 0.3778, 0.4167]]}}, "values": {"volume_Å3_per_atom": 11.27, "density_g_per_cm3": 5.01, "formation_energy_eV_per_atom": -3.041, "band_gap_eV": 4.12, "least_direct_gap_eV": 4.12, "magnetic_order": "none"}, "measured": ["Measured at an unlisted temperature: a = 14.188 Å, b = 5.700 Å and c = 5.033 Å (Pagola et al., Journal of Solid State Chemistry, 1997; COD 9012222). The relaxed volume is 0.3% smaller. In the measured cell, the relaxed fractional coordinates put every atom within 0.03 Å of its measured place."], "notes_on_the_results": {"notes": ["Relaxed MgNb₂O₆: space group Pbcn, 36 atoms in the primitive cell, 11.27 Å³ per atom, 5.01 g/cm³", "Neighbours: Mg has 6 O (2 at 2.06, 2 at 2.08 and 2 at 2.11 Å) [MgO₆ octahedron, angles 82 to 102°]. Nb has 6 O at 1.80 to 2.30 Å [NbO₆ octahedron, uneven bonds, angles 75 to 106°]. O1 has 1 Nb at 1.80 Å and 2 Mg at 2.06 and 2.11 Å. O2 has 2 Nb at 1.91 and 2.08 Å and 1 Mg at 2.08 Å. O3 has 3 Nb (1 at 1.95, 1 at 2.07 and 1 at 2.30 Å). The shortest Mg–Mg distance is 3.14 Å, Nb–Nb 3.27 Å and Mg–Nb 3.48 Å.", "Formation energy: −3.041 eV per atom, from hcp Mg (space group P6_3/mmc), bcc Nb (space group Im-3m) and O₂ molecules.", "Magnetism: no moments survive from a start with parallel spins.", "Band gap (r²SCAN+D4): 4.12 eV, direct, at Γ."]}, "run_times": {"this_calculation": ["The learned potential PET-MAD, first guess at the structure, which DFT may not use (36 atoms): 94 s on 4 vCPUs (AMD EPYC).", "r²SCAN+D4 single point (36 atoms, 24 k-points, spin-polarised): 26 s on 4 vCPUs (AMD EPYC).", "r²SCAN+D4 single point (36 atoms, 100 k-points): 12 s on 16 vCPUs (Intel Xeon).", "r²SCAN+D4 relaxation (36 atoms, 24 k-points, 7 steps): 35 s on 16 vCPUs (Intel Xeon).", "r²SCAN+D4 single point with band energies (36 atoms, 24 k-points, bands at 47 k-points): 12 s on 16 vCPUs (Intel Xeon).", "r²SCAN+D4 single point with band energies (36 atoms, 24 k-points, bands at 4 k-points): 19 s on 4 vCPUs (AMD EPYC).", "Together these used 25 vCPU-minutes."]}}